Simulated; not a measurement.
{"formula": "WO3", "space_group": "P-42_1m", "property": "point defect", "of": {"defect": "interstitial Cu"}, "method": {"name": "HSE06 supercell at one k-point, with the atoms held where r²SCAN left them after a search in PBEsol, and corrected for its size", "program": "VASP 6.6.1, with our DFT code for the band gap and the permittivities, and pydefect 0.10.1 for the correction", "known_error": "This sort of defect wasn't checked systematically, but donors' levels deeper than 0.1 eV were 0.3 eV from measured ones on average, and anion vacancies' 0.5 eV."}, "notes": ["Charges from +3 to −1 were calculated, in a supercell of 64 atoms whose images lie 10.7 Å apart. There, at one mean-value k-point, away from Γ, VASP relaxed 14 defect structures with PBEsol, and then, with r²SCAN, the best at each charge that the defect held. A relaxation stops, often at its first step in the second functional, once it is predicted to gain under 4 meV more in the first or 8 meV in the second, and that gain is counted. One that runs out of steps may have up to 50 meV left. The size correction (after Kumagai and Oba) uses a static permittivity of 11 to 32 by axis.", "Each charge's spin was chosen in PBEsol, at a k-point that splits degenerate levels, so a higher one may be the true one. Only its likeliest places were calculated, so a lower one may have been missed. Only the nearest neighbours are listed, so longer bonds may be left out.", "A shallow level's depth isn't the hybrid's own, since the model takes its mass and permittivity from the study in r²SCAN. In such a compound of W, HSE06's gap may be too wide as well as too narrow, and the levels' depths err with it.", "The remaining notes are on the crystal's structure and ground state.", "The gap in r²SCAN is typically 20 to 30% too narrow, by our tests."], "caution": "Some of these results are doubtful; see the notes after them.", "structure": {"cell": {"a": 7.563, "c": 3.901}, "sites": [["W", "4e", 0.2309, 0.7309, 0.0599], ["O", "4e", 0.2437, 0.7437, 0.5093], ["O", "8f", 0.0057, 0.2509, 0.005]], "relaxed_in": "r²SCAN", "starting_structure": "a calculated one from the Materials Project"}, "values": {"host_band_gap_eV": 2.48, "stable_charges": [3, 2, 1, 0], "transition_levels": [{"charges": "+3/+2", "above_valence_band_eV": 0.19, "below_conduction_band_eV": 2.28}, {"charges": "+2/+1", "above_valence_band_eV": 2.15, "below_conduction_band_eV": 0.33}, {"charges": "+1/0", "above_valence_band_eV": 2.47, "below_conduction_band_eV": 0.01, "kind": "shallow donor"}]}, "ground_state": {"method": "r²SCAN", "program": "our DFT code", "energy_above_hull_meV_per_atom": 0, "magnetic_order": "none"}, "notes_on_the_results": {"notes": ["The perfect crystal gains by a distortion that a defect or a carrier set off in another calculation, so it is probably unstable at 0 K, and these numbers are for the undistorted form.", "VASP then ran HSE06 on four of the defect's structures and on the perfect cell, with the atoms held. Those are the states that were stable in r²SCAN or might become so, and the hybrid hasn't tested any other charge. The valence-band top is the perfect cell's highest level, moved by r²SCAN's step from its k-point to the true top, and the gap of 2.5 eV is HSE06's by our DFT code. These values leave out spin–orbit coupling, which narrows the ground state's gap by 0.07 eV.", "As the Fermi level rises through the gap, the defect's charge goes from +3 to +2, then +1, then 0. (+3/+2) lies 0.19 eV above the valence-band top and 2.28 eV below the conduction-band bottom. (+2/+1) lies 2.15 eV above the valence-band top and 0.33 eV below the conduction-band bottom. (+1/0) is shallow: no deeper state of its electron was found, and a hydrogen-like model with a calculated band mass of 0.38 free-electron masses binds it by roughly 0.011 eV. No negative state was found to be stable in the gap.", "Counting from the valence-band top, the study from r²SCAN's energies, in the same gap, has (+3/+2) at 0.74 eV; (+2/+1) at 2.00 eV; (+1/0) shallow, about 0.011 eV from the conduction-band bottom by a hydrogen-like model.", "At a charge of +1, it has 5 O at 2.02 to 2.47 Å. At a charge of +2, with one unpaired electron and 70% of the atoms' spin on one Cu, it has 5 O at 2.00 to 2.35 Å. At a charge of +3, it has 4 O at 1.90 Å.", "Where Cu has a partly filled d or f shell, its levels are less sure, since its structures and spins are r²SCAN's, and a hybrid too can misplace such a shell. That near the valence-band top, and at so high a charge, (+3/+2) may not lie in the gap at all, given the error of the correction for the cell's size. No search was made for a distortion that traps its electron on the host's atoms, and one so light is taken to stay free.", "Another form of this crystal is 4 meV per atom lower, so this one may be unstable to a distortion that this supercell can't hold."]}, "run_times": {"this_property": ["Our DFT code, r²SCAN single point (16 atoms, 54 k-points): 10 s on 4 vCPUs (AMD EPYC).", "Our DFT code, HSE06 single point with band energies (16 atoms, 54 k-points, bands at 1 k-point): 31 s on 16 vCPUs (AMD EPYC).", "Our DFT code, r²SCAN single point with band energies (16 atoms, 108 k-points, bands at 4 k-points): 14 s on 4 vCPUs (AMD EPYC).", "Our DFT code, r²SCAN DFPT Γ-point phonons, permittivity and Born charges with their ground state (16 atoms, 72 k-points, further k-points of its own for the field's response): 56 s on 16 vCPUs (AMD EPYC).", "pydefect, finite-size charge corrections, 18 runs: 1 to 3 s each on 4 vCPUs (AMD EPYC), summing to 36 s.", "Its runs, timed or not, include those on the perfect crystal, and the semilocal search for the defect's structures."]}}